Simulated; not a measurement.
{"formula": "Ta2Cu3Ge", "space_group": "P6_3/mmc", "property": "orbital make-up of the electronic states", "method": {"name": "r²SCAN, with Löwdin's projections of the states", "program": "our DFT code", "known_error": "In our tests on 61 crystals, our DFT code and VASP agreed within 0.05 eV on a centre and 1 point on a share nine times in ten, but another choice of orbitals often changes a share by 10 to 60% of itself, and typically moves a centre by 0.1 eV, or by 0.3 for an early metal's d and 0.7 for a metal's p."}, "notes": ["Our DFT code projects the states on free atoms' orbitals, made orthogonal by Löwdin's method, and our own script averages over energy, so counts and shares are approximate.", "A shell's centre is the mean energy of the middle 80% of its filled states, over all its element's atoms, and its marks are the means around their 10% and 90% points. Its count includes its share of the bonds, so a formally empty shell has one too.", "Energies are from the Fermi level, and states are counted down to −12 eV, or −17 for Ta 5d, Ge 4s and Ge 4p. A shell may have gaps between its marks, so its centre is a mean and needn't be a level. Weight in a distant band can pull a mark far out, and the centre too.", "Densities of states are of both spins, and are converged to about 5%, except beside narrow peaks and in dips. Those at the Fermi level are averaged over about 0.1 eV, so beside a steep edge they take in its tail.", "The rest of the states lies in shells that aren't named, such as most elements' outer s, or in no orbital, as between the atoms. Most metals' empty p shells aren't projected on, so their neighbours' counts and shares take in part of that weight.", "These states are calculated without spin–orbit coupling, which would split Ta 5d."], "structure": {"cell": {"a": 4.911, "c": 7.909}, "sites": [["Ta", "4f", "1/3", "2/3", 0.0631], ["Cu", "6h", 0.8281, 0.6562, 0.25], ["Ge", "2a", 0, 0, 0]], "relaxed_in": "r²SCAN", "starting_structure": "a calculated one from the Alexandria database"}, "values": {"filled_shells": {"Ta 5d": {"electrons_per_atom": 4.2, "centre_eV": -1.91, "lower_mark_eV": -5.4, "upper_mark_eV": -0.2}, "Cu 3d": {"electrons_per_atom": 9.7, "centre_eV": -3.45, "lower_mark_eV": -4.7, "upper_mark_eV": -2.0}, "Ge 4s": {"electrons_per_atom": 1.4, "centre_eV": -9.8, "lower_mark_eV": -11.3, "upper_mark_eV": -3.7}, "Ge 4p": {"electrons_per_atom": 3.3, "centre_eV": -4.22, "lower_mark_eV": -7.0, "upper_mark_eV": -1.1}}, "states_at_the_fermi_level_per_eV_per_atom": 0.78, "mean_states_per_eV_per_atom_in_ranges_from_the_fermi_level": {"−1.5 to 0 eV": 0.84, "−0.3 to 0 eV": 1.05, "0 to 0.3 eV": 0.51, "0 to 1.5 eV": 0.35}, "shares_at_the_fermi_level_percent": {"Ta 5d": 71, "Cu 3d": 14, "Ge 4p": 3, "the rest": 11}, "states_at_the_fermi_level_per_eV_per_atom_of_its_element": {"Ta 5d": 1.67, "Cu 3d": 0.22, "Ge 4s": 0.022, "Ge 4p": 0.16}}, "ground_state": {"method": "r²SCAN", "program": "our DFT code", "energy_above_hull_meV_per_atom": 87, "magnetic_order": "none"}, "notes_on_the_results": {"notes": ["Within 1.5 eV of the Fermi level the density of states, per eV and atom and averaged over about 0.1 eV, is highest (1.40) at −0.50 eV. It stays above half of that from −0.78 to +0.08 eV. Within 1.5 eV of the Fermi level it is lowest (0.23) at +0.40 eV."]}, "run_times": {"this_property": ["Our DFT code, r²SCAN single point with density of states (12 atoms, 320 k-points, 2,304-point k-mesh for the density of states): 35 s on 16 vCPUs (Intel Xeon)."]}}